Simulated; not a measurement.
{"formula": "CsYGeI6", "space_group": "P312", "property": "effective masses", "method": {"name": "r²SCAN+rVV10 without spin–orbit coupling or phonons, as the bare bands' conductivity masses, averaged over each edge's carriers at 300 K", "program": "The DFT code and BoltzTraP2 26.3.1"}, "notes": ["A carrier's mass is the harmonic mean over directions.", "The distance to the next band is the least at one k-point, among the states within 0.1 eV of the edge.", "Spin–orbit coupling on its heavy atoms can change the masses markedly.", "Coordinates of k are in the reciprocal axes of the conventional cell.", "The remaining notes are on the crystal's structure and ground state.", "The gap of a halide in r²SCAN+rVV10 is typically 25 to 35% too narrow, by our tests.", "With spin–orbit coupling a gap in r²SCAN+rVV10 is usually too narrow, so it needn't be nearer the real one than the gap without."], "caution": "Some of these results are doubtful; see the notes after them.", "structure": {"cell": {"a": 7.715, "c": 8.451}, "sites": [["Cs", "1a", 0, 0, 0], ["Y", "1d", "1/3", "2/3", 0.5], ["Ge", "1f", "2/3", "1/3", 0.5], ["I", "6l", 0.368, 0.003, 0.7059]], "relaxed_in": "r²SCAN+rVV10", "starting_structure": "a calculated one from the Alexandria database"}, "values": {"electron_mass_mₑ": 4.4, "electron_masses_by_direction_mₑ": {"in the ab plane": 3.4, "along c": 11}, "electron_density_of_states_mass_mₑ": 5.8, "effective_density_of_conduction_states_at_300_K_per_cm3": 3.5e+20, "conduction_bottom_at": "near k = (0.33, 0.33, 0.33)", "distance_to_the_next_conduction_band_eV": 0.06, "hole_mass_mₑ": 13, "hole_masses_by_direction_mₑ": {"in the ab plane": 10, "along c": 32}, "hole_density_of_states_mass_mₑ": 17, "effective_density_of_valence_states_at_300_K_per_cm3": 1.8e+21, "valence_top_at": "near k = (0.18, 0.18, 0.44)", "distance_to_the_next_valence_band_eV": 0.41}, "ground_state": {"method": "r²SCAN+rVV10", "program": "dft", "energy_above_hull_meV_per_atom": 48, "magnetic_order": "none"}, "notes_on_the_results": {"on_the_method": {"known_error": "We have no test on bands as narrow as its electrons' and holes', whose masses depend strongly on the functional, and whose real carriers often hop as small polarons."}}, "run_times": {"this_property": ["r²SCAN+rVV10 single point with band energies, 2 runs (9 atoms, 3×3×3 k-mesh): 20 s (bands at 2 k-points) and 41 s (bands at 24 k-points) on 4 vCPUs (Intel Xeon).", "r²SCAN+rVV10 single point with band energies, 4 runs (9 atoms, 3×3×3 k-mesh): from 26 s (bands at 198 k-points) to 48 s (bands at 320 k-points) on 16 vCPUs (Intel Xeon), summing to 2.4 min.", "BoltzTraP2, band interpolation and Boltzmann transport (9 atoms, 4 bands, 330 irreducible k-points): 3 s on 4 vCPUs (Intel Xeon).", "Together these used 42 vCPU-minutes."]}}